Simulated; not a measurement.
{"formula": "Sr2GaTaO6", "space_group": "I4/m", "property": "point defect", "of": {"defect": "Ga on Ta's site"}, "method": {"name": "HSE06 supercell at one k-point, with the atoms held where r²SCAN left them after a search in PBEsol, and corrected for its size", "program": "VASP 6.6.1, with our DFT code for the band gap and the permittivities, and pydefect 0.10.1 for the correction", "known_error": "This sort of defect wasn't checked systematically, but donors' levels deeper than 0.1 eV were 0.3 eV from measured ones on average, and anion vacancies' 0.5 eV; it binds localised holes less deeply than our study in r²SCAN, by up to 2 eV in the widest gaps."}, "notes": ["Charges from +2 to −2 were calculated, in a supercell of 60 atoms whose images lie 9.6 Å apart. There, at one mean-value k-point, away from Γ, VASP relaxed 16 defect structures with PBEsol, and then, with r²SCAN, the best at each charge that the defect held. A relaxation stops, often at its first step in the second functional, once it is predicted to gain under 4 meV more in the first or 8 meV in the second, and that gain is counted. One that runs out of steps may have up to 50 meV left. The size correction (after Kumagai and Oba) uses a static permittivity of 25 to 27 by axis.", "No charge more negative than −2 was calculated, so any level at which this Ga takes electrons into its own s shell is missing. Only the nearest neighbours are listed, so longer bonds may be left out.", "In such a compound of Ta, HSE06's gap may be too wide as well as too narrow, and the levels' depths err with it.", "The remaining notes are on the crystal's structure and ground state.", "In a wide-gap oxide of Ti, V, Nb, Ta, Mo or W, the gap in r²SCAN is typically 0 to 15% below the measured edge of absorption, by our tests.", "With spin–orbit coupling a gap in r²SCAN is usually too narrow, so it needn't be nearer the real one than the gap without."], "caution": "Some of these results are doubtful; see the notes after them.", "structure": {"cell": {"a": 5.561, "c": 7.927}, "sites": [["Sr", "4d", 0, 0.5, 0.25], ["Ga", "2a", 0, 0, 0], ["Ta", "2b", 0, 0, 0.5], ["O", "4e", 0, 0, 0.2503], ["O", "8h", 0.2222, 0.2777, 0]], "relaxed_in": "r²SCAN", "starting_structure": "a measured one from the Crystallography Open Database"}, "values": {"host_band_gap_eV": 5.66, "stable_charges": null, "transition_levels": [{"charges": "+1/-1", "above_valence_band_eV": null, "below_conduction_band_eV": null}, {"charges": "-1/-2", "above_valence_band_eV": 0.85, "below_conduction_band_eV": 4.82}]}, "ground_state": {"method": "r²SCAN", "program": "our DFT code", "energy_above_hull_meV_per_atom": 0, "magnetic_order": "none"}, "notes_on_the_results": {"notes": ["VASP then ran HSE06 on five of the defect's structures and on the perfect cell, with the atoms held. Those are the states that were stable in r²SCAN or might become so, and the hybrid hasn't tested any other charge. The valence-band top is the perfect cell's highest level, moved by r²SCAN's step from its k-point to the true top, and the gap of 5.7 eV is HSE06's by our DFT code. These values leave out spin–orbit coupling, which narrows the ground state's gap by 0.11 eV.", "The study in r²SCAN has these doubts. At a charge of +1, but for the move of the valence-band top to HSE06's, holes are bound hardly more deeply than in the perfect crystal, if at all, and may lie on the host. So that charge isn't counted. By this method a hole also traps itself in the perfect crystal, by 0.38 eV, so no more than the rest of its depth binds it to the defect. Whether a charge more positive than 0 is stable isn't known, since that turns on an energy that this method can't give. The hybrid ran only on its structures, so a level beside a charge of +1 isn't settled here either.", "As the Fermi level rises through the gap, the defect's charge seems to go from +1 to −1, then −2. (+1/−1) isn't settled, and came out 0.82 eV above the valence-band top and 4.84 eV below the conduction-band bottom. It takes more than one electron at once (negative U), and there the charge 0 lies 0.47 eV higher. (−1/−2) lies 0.85 eV above the valence-band top and 4.82 eV below the conduction-band bottom.", "Counting from the valence-band top, the study from r²SCAN's energies, in the same gap, has (+1/0) at 0.64 eV; (0/−1) unsettled at 0.83 eV; (−1/−2) at 1.22 eV. That study's energy at a charge of −1 isn't plain r²SCAN's, whose self-interaction tends to spread a carrier. The trapped hole's energy is taken from its orbital, as calculated in the same structure without that carrier. Not all of that study's levels are settled.", "At a charge of −2, it has 6 O at 2.00 Å, where Ta had 6 O at 1.98 Å. At a charge of −1, with one unpaired electron and 57% of the atoms' spin on one O, it has 6 O at 1.94 to 2.04 Å, where Ta had 6 O at 1.98 Å. At a charge of +1, with one unpaired electron and 44% of the atoms' spin on one O, it has 6 O at 1.85 to 2.01 Å, where Ta had 6 O at 1.98 Å, and lies 0.3 Å off the site, and two O have formed a bond of 1.54 Å.", "At a charge of +1, HSE06 leaves a force of 1.2 eV/Å, net of any in the perfect cell, on an atom, so that state might gain up to some tenths of an eV by relaxing. With self-interaction taken out, the study in r²SCAN traps a hole 1.22 eV from the valence-band top, at a charge of −1. Methods can differ by half an eV or more on such a carrier, even on one structure."]}, "run_times": {"this_property": ["Our DFT code, HSE06 single point with band energies (10 atoms, 4×4×4 k-mesh, bands at 3 k-points): 24 s on 16 vCPUs (AMD EPYC).", "Our DFT code, r²SCAN single point with band energies (10 atoms, 6×6×6 k-mesh, bands at 4 k-points): 11 s on 4 vCPUs (AMD EPYC).", "Our DFT code, r²SCAN DFPT Γ-point phonons, permittivity and Born charges with their ground state (10 atoms, 4×4×4 k-mesh, further k-points of its own for the field's response): 21 s on 16 vCPUs (Intel Xeon).", "pydefect, finite-size charge corrections, 26 runs: 2 to 4 s each on 4 vCPUs (AMD EPYC), summing to 65 s.", "Its runs, timed or not, include those on the perfect crystal, and the semilocal search for the defect's structures."]}}